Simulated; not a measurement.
{"formula": "IrPd2Sn4", "space_group": "R-3m", "property": "Bader charges", "method": {"name": "r²SCAN, with Bader's analysis of the density", "program": "our DFT code", "known_error": "In our tests on over 100 crystals, our DFT code's and VASP's mean charges of an element differed by 0.01 e in the median, and by about 0.3 e at most, in perchlorates, where our DFT code's match a calculation with all the electrons."}, "notes": ["Sites are numbered by element in the order of the structure's list, and are given only where an element's atoms differ by 0.05 e or more.", "A Bader charge is not an oxidation state: in a salt it's usually smaller, and in an alloy it also counts how the atoms share the space.", "Our own script averages the atoms' charges, and gives any maximum of the density on a bond between two like atoms of a non-metal or metalloid to those atoms.", "Electrons between the atoms, as in an electride, count as an atom's unless the density has a maximum there.", "The values leave out spin–orbit coupling."], "structure": {"cell": {"a": 4.214, "c": 28.644}, "sites": [["Ir", "3a", 0, 0, 0], ["Pd", "6c", 0, 0, 0.0966], ["Sn", "6c", 0, 0, 0.1986], ["Sn", "6c", 0, 0, 0.3759]], "relaxed_in": "r²SCAN", "starting_structure": "a calculated one from the Alexandria database"}, "values": {"mean_charges_e": {"Ir": -1.04, "Pd": -0.68, "Sn": 0.6}, "charges_of_unlike_sites_e": {"Sn1": 0.46, "Sn2": 0.74}, "mean_basin_volumes_Å3": {"Ir": 22.6, "Pd": 20.2, "Sn": 20.9}}, "ground_state": {"method": "r²SCAN", "program": "our DFT code", "energy_above_hull_meV_per_atom": 70, "magnetic_order": "none"}, "run_times": {"this_property": ["Our DFT code, r²SCAN single point with Bader charges (7 atoms, 722 k-points): 22 s on 4 vCPUs (AMD EPYC)."]}}